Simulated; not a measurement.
{"formula": "Sr2PdAlO6", "space_group": "R-3m", "property": "band gap", "method": {"name": "HSE06, without phonons or spin–orbit coupling", "program": "The DFT code, with its own PAW data", "known_error": "We have no test on such magnets, and in our tests on 44 magnetic insulators of 3d metals HSE06 missed the measured gap by 0.7 eV on average."}, "notes": ["The remaining notes are on the crystal's structure and ground state.", "Without a U, r²SCAN can turn an insulating oxide or halide with moments into a metal.", "r²SCAN can give a metal moments that are too large, or that the real one lacks, and can choose the wrong order."], "caution": "Some of these results are doubtful; see the notes after them.", "structure": {"cell": {"a": 5.512, "c": 27.669}, "sites": [["Sr", "6c", 0, 0, 0.1262], ["Sr", "6c", 0, 0, 0.2847], ["Pd", "6c", 0, 0, 0.4097], ["Al", "3a", 0, 0, 0], ["Al", "3b", 0, 0, 0.5], ["O", "18h", 0.1555, 0.8445, 0.457], ["O", "18h", 0.1599, 0.8401, 0.0387]], "relaxed_in": "r²SCAN", "starting_structure": "a calculated one from the Alexandria database"}, "values": {"band_gap_eV": 0.44, "gap_type": null, "least_direct_gap_eV": null, "sizes_of_the_largest_moments_within_atomic_spheres_μB": {"O": 0.37, "Pd": 0.14}}, "ground_state": {"method": "r²SCAN", "program": "dft", "energy_above_hull_meV_per_atom": 73, "band_gap_eV": 0.0, "magnetic_order": "ferromagnetic", "kind_of_order_is_decided_in_this_method": false}, "notes_on_the_results": {"notes": ["By itself the majority spin has a gap of 2.98 eV, and the minority spin one of 0.44.", "The band edges were sought over the whole zone, but the least direct gap wasn't.", "HSE06's state is the lowest that the DFT code found in a search among other orbitals, spin states and valences, in the ground state's cell and magnetic order.", "It lies 0.5 meV per atom below the state that HSE06 reaches without a search, which has no gap.", "So the result hangs on a very small difference in energy.", "Atoms of O whose moments are alike in size in r²SCAN, at about 0.22 μB, have from 0.16 to 0.37 μB in it.", "Its electrons have less symmetry than the structure, which wasn't relaxed in that state.", "A distortion would probably widen the gap.", "The search can miss a lower state, and doesn't try orders of the charges or orbitals that need a larger cell.", "The gap is from a k-mesh of 64 points, and changes by under 1% on one of 242.", "HSE06 can hold up moments and open a false gap in a compound of a 4d or 5d metal that is really a metal, as many ruthenates and molybdates are.", "The remaining notes are on the crystal's structure and ground state.", "The magnetic order is undecided, since the lowest states are too close to rank with confidence.", "The Pd ions lie on a symmetry axis and, by a rough count from the net moment, may have their d level partly filled. Uniform strains that split it led to no clearly lower state, but no run started from a Jahn–Teller distortion that alternates from ion to ion. So r²SCAN could have missed a gap that needs such a distortion, or an order of the orbitals or charges."]}, "run_times": {"this_property": ["HSE06 single point (20 atoms, 64 k-points, spin-polarised): 35 s on 16 vCPUs (Intel Xeon).", "HSE06 search for a lower state of the electrons (20 atoms, 64 k-points, spin-polarised): 13 min on 16 vCPUs (Intel Xeon).", "HSE06 single point with a search for the band edges (20 atoms, 64 k-points, spin-polarised): 73 s on 16 vCPUs (Intel Xeon).", "HSE06 single point with a search for the band edges, on a denser k-mesh (20 atoms, 242 k-points, spin-polarised): 4.2 min on 16 vCPUs (Intel Xeon).", "Together these used 5.1 vCPU-hours."]}}